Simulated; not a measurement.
{"material": "amorphous SiO₂/largely crystalline HfO₂ with an oxide layer of 50% Eu and 50% Nb", "family": "dipole layers between amorphous silica and largely crystalline hafnia", "design": {"dopant": "Eu", "codopant": "Nb", "share": 50}, "added_cations_1e14_per_cm2": {"Eu": 3.63, "Nb": 3.63}, "method": "Learned potentials made this structure. NEP89 quenched the two films, and PET-MAD relaxed them, and then, with every mass set to 25 u, melted the middle of the stack at 5000 K, held it at 3200 K for 4.5 ps, cooled it to 1400 K in 9 ps and then to 100 K, and relaxed it. r²SCAN in VASP at 420 eV (PAW, Γ point, dipole correction) then relaxed it for up to 12 steps, towards 0.12 eV/Å. Atoms tagged 0 stayed where the potentials put them, and those tagged 2 moved as one body. A threshold shift is the vacuum step of a blank, which is the same stack with a layer of HfO₂, less this stack's. The learned potential is poor for open 4f shells, so it melted Y in place of Eu, and only the DFT relaxation tells the two apart. There Eu is trivalent, with its 4f electrons held in the core, so their levels are left out of the gap. Our DFT code has no PAW file of Eu, Gd or Yb with 4f in the core, so VASP calculated these cells. The undoped ones are our DFT code's.", "check_against_measurements": "This method missed its check: for six elements, differences between mean shifts were 0.32 V off, where 0.25 was allowed and predicting no change gives 0.44. That supports a large change's direction, and not its size. The other quantities are unchecked. No measured shift was compared for Eu. No measured shift was compared for Nb.", "limits": "There is no silicon channel, gate metal or fixed charge, and the layer was put at the interface by hand. The potentials have no explicit long-range electrostatics. PET-MAD's energies favour large dipoles more than r²SCAN's do, so it probably exaggerates differences between layers. The slab's free faces can set its gap. The melt's height is fixed by an assumed volume for each oxide, which the added thickness mostly repeats.", "note": "This is one small glass. Its step scatters from glass to glass by 0.6 to 1.2 V, depending on the layer, so only the mean of many is a prediction. A state's shares are of its weight inside VASP's PAW spheres, and another division would give other shares.", "zero_of_the_shifts": "The blank only adds HfO₂ to HfO₂, which should shift nothing, yet its vacuum step lies 0.26 ± 0.05 V from that of the stack with no layer, for an unknown cause. So the zero of these shifts is unsure by about that much, and those from the blank were mostly more negative than the measured ones. This layer's mean shift is negative from the blank and positive from the stack with no layer, so the calculation doesn't show which way it moves a threshold.", "threshold_shift_of_all_cells_V": {"mean": -0.213, "standard_error": 0.067, "cells": 127, "mean_from_the_stack_with_no_layer": 0.052}, "r2SCAN": {"vacuum_step_hafnia_less_silica_eV": -1.599, "slab_gap_eV": 3.085, "highest_filled_state_shares": {"O": 0.88, "Si": 0.0, "Hf": 0.03, "Nb": 0.03, "Eu": 0.07}, "lowest_empty_state_shares": {"O": 0.15, "Si": 0.0, "Hf": 0.06, "Nb": 0.77, "Eu": 0.01}, "threshold_shift_V": -0.091, "largest_force_left_eV_per_angstrom": 0.248, "dopants": {"Eu": {"effective_coordination_number": 5.76, "oxygen_bond_angstrom": 2.347, "share_of_its_oxygens_on_Si": 0.15, "share_of_its_oxygens_on_Hf": 0.45}, "Nb": {"effective_coordination_number": 5.16, "oxygen_bond_angstrom": 1.992, "share_of_its_oxygens_on_Si": 0.05, "share_of_its_oxygens_on_Hf": 0.62}}, "Si_O_Si_bridges": 46, "oxygens_on_one_Si": 4, "O_O_bonds": 0}, "structure_from_the_learned_potentials": {"cell_angstrom": [10.5, 10.5, 29.0], "elements": "O O O O O O O O O Si O O Si Si O Si Si Si O O O O O O O Si O O O O O Si O O O O O O O O O O Si Si Si O Si O O O Si O O O Si Si O O Si Si Si O Si O Si Si O O Si O Si Si O Hf O O O O O O O Hf Hf O O O Hf Hf O Hf O O O Hf Hf O Hf O O O Hf O O O O O O Hf O O O O Hf O O Hf O Hf Hf O O O O Hf O Hf O O O O O Hf O Hf Hf O Hf Hf O Hf O Hf O O O Nb O Eu O Eu O O O O O O O O O Eu Nb O Eu Nb Nb O O O", "tags": "100100010010101110101101110110001101111000110010000000101110111110110000222121121221112121122211111112121211212221111122122112111222221221222122111111111111111111111111", "positions_angstrom": [[2.379, 2.62, 10.045], [7.977, 2.748, 6.631], [0.426, 9.484, 7.213], [4.504, 8.112, 12.786], [2.584, 2.646, 5.503], [4.185, 0.449, 5.964], [9.515, 9.741, 5.026], [1.568, 5.756, 9.598], [2.039, 4.202, 7.53], [7.746, 1.691, 7.826], [1.181, 0.102, 14.364], [6.371, 1.012, 7.37], [3.208, 1.901, 8.85], [0.568, 9.525, 5.587], [6.284, 2.147, 11.665], [5.102, 4.39, 9.037], [1.429, 5.893, 11.202], [9.56, 9.828, 8.001], [6.189, 10.325, 10.149], [1.297, 8.131, 5.089], [8.43, 6.152, 9.919], [3.887, 0.585, 9.461], [8.597, 4.931, 5.389], [8.659, 8.258, 11.534], [7.483, 2.073, 9.382], [2.41, 2.949, 11.651], [0.085, 3.268, 6.001], [8.938, 1.088, 15.365], [6.056, 4.332, 13.212], [8.351, 9.051, 7.246], [9.152, 0.88, 7.831], [5.559, 10.349, 6.622], [3.884, 2.936, 12.343], [10.412, 6.252, 11.612], [2.138, 6.81, 7.265], [0.012, 10.009, 12.161], [9.756, 9.521, 9.574], [5.179, 4.382, 10.663], [7.073, 3.997, 18.397], [9.245, 4.48, 7.973], [2.243, 1.184, 7.656], [7.773, 6.522, 7.34], [8.861, 6.651, 11.405], [3.395, 8.397, 11.704], [9.147, 3.828, 6.465], [1.614, 5.299, 5.207], [5.387, 3.471, 12.0], [8.038, 7.598, 5.004], [1.598, 0.23, 5.254], [6.657, 4.666, 8.6], [1.607, 3.85, 6.011], [4.051, 5.562, 8.523], [10.165, 6.702, 6.369], [6.602, 9.758, 5.483], [7.02, 1.138, 10.642], [1.216, 6.734, 5.93], [1.549, 1.752, 12.345], [7.944, 5.956, 12.518], [4.841, 9.792, 9.399], [2.69, 1.112, 6.086], [7.135, 5.422, 13.833], [2.361, 7.13, 11.67], [9.297, 9.686, 11.131], [4.076, 8.627, 10.222], [1.387, 0.184, 12.714], [8.066, 5.465, 8.521], [4.433, 2.97, 8.486], [8.322, 0.462, 11.327], [8.619, 6.443, 5.968], [5.19, 9.317, 7.854], [2.451, 5.576, 8.278], [8.099, 9.102, 5.634], [5.53, 3.888, 22.179], [4.06, 7.389, 23.566], [2.764, 2.142, 23.941], [1.654, 5.631, 20.216], [5.206, 9.139, 23.992], [6.927, 5.668, 20.383], [9.812, 3.88, 18.279], [8.059, 3.89, 21.989], [4.219, 9.138, 20.066], [6.646, 5.639, 22.47], [1.395, 2.142, 22.466], [4.286, 2.146, 20.062], [9.04, 9.296, 16.845], [0.736, 2.156, 16.688], [1.397, 9.141, 22.464], [0.395, 9.127, 18.585], [10.458, 2.139, 23.993], [3.237, 0.412, 19.871], [3.213, 2.226, 15.846], [2.765, 9.144, 23.939], [2.763, 5.645, 23.94], [4.06, 0.389, 23.569], [8.368, 3.865, 19.896], [4.218, 5.637, 20.172], [3.187, 3.864, 19.867], [0.925, 3.816, 14.747], [1.854, 7.343, 18.245], [7.216, 7.028, 18.201], [5.741, 9.145, 18.553], [2.81, 7.391, 21.982], [1.67, 9.136, 20.232], [5.204, 5.638, 23.992], [2.049, 0.501, 18.255], [8.014, 5.642, 23.945], [6.956, 2.128, 20.266], [5.821, 2.202, 18.515], [0.28, 3.891, 22.18], [1.904, 3.931, 18.263], [0.281, 7.391, 22.179], [10.458, 9.14, 23.992], [9.31, 7.39, 23.572], [9.425, 9.073, 20.079], [9.483, 2.192, 20.164], [5.713, 5.596, 18.756], [0.985, 9.417, 16.611], [2.421, 0.362, 16.173], [4.059, 3.888, 23.57], [8.06, 0.39, 21.987], [6.915, 9.018, 20.242], [8.016, 2.142, 23.946], [8.061, 7.389, 21.987], [0.522, 2.154, 18.695], [0.55, 5.531, 16.732], [6.647, 2.141, 22.472], [4.672, 0.385, 18.259], [9.863, 7.278, 18.333], [4.652, 7.348, 18.342], [2.809, 0.391, 21.983], [5.532, 0.391, 22.18], [9.312, 0.389, 23.57], [0.281, 0.39, 22.176], [1.395, 5.642, 22.466], [3.142, 7.409, 19.838], [5.206, 2.139, 23.996], [6.648, 9.14, 22.469], [8.435, 0.396, 19.904], [5.534, 7.389, 22.178], [9.31, 3.89, 23.573], [8.015, 9.143, 23.944], [8.356, 7.342, 19.876], [2.807, 3.891, 21.985], [10.457, 5.641, 23.994], [3.451, 9.218, 15.68], [7.254, 0.379, 16.062], [6.51, 6.696, 14.672], [5.388, 8.72, 14.572], [6.595, 2.034, 16.617], [8.142, 7.327, 16.143], [8.222, 9.087, 14.546], [1.764, 2.169, 20.319], [7.197, 0.318, 18.332], [6.103, 0.277, 14.676], [4.596, 3.914, 18.306], [10.452, 7.783, 14.944], [6.407, 9.004, 16.599], [2.593, 9.777, 12.145], [1.8, 4.442, 11.843], [9.526, 3.259, 15.729], [9.914, 9.573, 15.158], [3.078, 5.399, 15.842], [1.916, 7.309, 15.99], [0.427, 5.602, 18.607], [2.162, 3.8, 16.076], [9.994, 0.444, 18.563], [8.193, 4.825, 14.928], [9.495, 5.598, 20.073]]}, "structure_after_r2SCAN": {"cell_angstrom": [10.5, 10.5, 29.0], "elements": "O O O O O O O O O Si O O Si Si O Si Si Si O O O O O O O Si O O O O O Si O O O O O O O O O O Si Si Si O Si O O O Si O O O Si Si O O Si Si Si O Si O Si Si O O Si O Si Si O Hf O O O O O O O Hf Hf O O O Hf Hf O Hf O O O Hf Hf O Hf O O O Hf O O O O O O Hf O O O O Hf O O Hf O Hf Hf O O O O Hf O Hf O O O O O Hf O Hf Hf O Hf Hf O Hf O Hf O O O Nb O Eu O Eu O O O O O O O O O Eu Nb O Eu Nb Nb O O O", "tags": "100100010010101110101101110110001101111000110010000000101110111110110000222121121221112121122211111112121211212221111122122112111222221221222122111111111111111111111111", "positions_angstrom": [[2.4, 2.615, 10.002], [7.977, 2.748, 6.631], [0.426, 9.484, 7.213], [4.555, 7.976, 12.597], [2.584, 2.646, 5.503], [4.185, 0.449, 5.964], [9.515, 9.741, 5.026], [1.544, 5.708, 9.584], [2.039, 4.202, 7.53], [7.746, 1.691, 7.826], [1.429, -0.144, 14.211], [6.371, 1.012, 7.37], [3.234, 1.887, 8.825], [0.568, 9.525, 5.587], [6.208, 1.986, 11.638], [5.098, 4.368, 9.01], [1.408, 5.81, 11.185], [9.56, 9.828, 8.001], [6.199, 10.201, 10.152], [1.297, 8.131, 5.089], [8.448, 6.136, 9.903], [3.936, 0.586, 9.451], [8.597, 4.931, 5.389], [8.637, 8.174, 11.529], [7.476, 2.007, 9.401], [2.374, 2.872, 11.612], [0.085, 3.268, 6.001], [9.303, 0.672, 15.069], [6.078, 4.124, 13.161], [8.351, 9.051, 7.246], [9.152, 0.88, 7.831], [5.559, 10.349, 6.622], [3.834, 2.84, 12.334], [10.41, 6.192, 11.615], [2.138, 6.81, 7.265], [0.022, 9.871, 12.166], [9.739, 9.485, 9.573], [5.151, 4.26, 10.637], [7.4, 3.694, 18.201], [9.245, 4.48, 7.973], [2.243, 1.184, 7.656], [7.773, 6.522, 7.34], [8.863, 6.572, 11.397], [3.412, 8.276, 11.563], [9.147, 3.828, 6.465], [1.614, 5.299, 5.207], [5.342, 3.324, 11.957], [8.038, 7.598, 5.004], [1.598, 0.23, 5.254], [6.657, 4.666, 8.6], [1.607, 3.85, 6.011], [4.051, 5.562, 8.523], [10.165, 6.702, 6.369], [6.602, 9.758, 5.483], [7.013, 1.028, 10.629], [1.216, 6.734, 5.93], [1.52, 1.618, 12.209], [7.946, 5.794, 12.448], [4.835, 9.75, 9.381], [2.69, 1.112, 6.086], [7.187, 5.169, 13.749], [2.362, 7.033, 11.632], [9.282, 9.598, 11.132], [4.045, 8.528, 10.078], [1.455, 0.05, 12.577], [8.066, 5.465, 8.521], [4.437, 2.961, 8.42], [8.314, 0.374, 11.349], [8.619, 6.443, 5.968], [5.19, 9.317, 7.854], [2.451, 5.576, 8.278], [8.099, 9.102, 5.634], [5.897, 3.504, 21.938], [4.428, 7.004, 23.326], [3.132, 1.757, 23.701], [2.01, 5.257, 20.004], [5.574, 8.754, 23.751], [7.268, 5.301, 20.168], [10.114, 3.488, 18.084], [8.427, 3.505, 21.748], [4.529, 8.787, 19.821], [7.014, 5.254, 22.229], [1.763, 1.757, 22.226], [4.648, 1.801, 19.842], [9.292, 8.967, 16.642], [0.976, 1.763, 16.498], [1.765, 8.756, 22.224], [0.706, 8.746, 18.384], [10.826, 1.754, 23.752], [3.599, 0.083, 19.635], [3.445, 1.858, 15.598], [3.133, 8.759, 23.698], [3.131, 5.26, 23.7], [4.428, 0.004, 23.328], [8.702, 3.502, 19.675], [4.546, 5.264, 19.945], [3.529, 3.497, 19.625], [1.027, 3.393, 14.517], [2.151, 6.96, 18.02], [7.497, 6.701, 18.034], [6.053, 8.777, 18.37], [3.178, 7.006, 21.741], [1.998, 8.734, 20.004], [5.572, 5.253, 23.751], [2.374, 0.147, 18.049], [8.382, 5.257, 23.705], [7.309, 1.764, 20.013], [6.193, 1.871, 18.286], [0.647, 3.506, 21.939], [2.21, 3.565, 18.045], [0.648, 7.006, 21.938], [10.826, 8.756, 23.751], [9.678, 7.005, 23.331], [9.749, 8.699, 19.853], [9.822, 1.823, 19.953], [6.027, 5.245, 18.553], [1.212, 9.073, 16.401], [2.637, 0.062, 15.975], [4.426, 3.503, 23.329], [8.428, 0.006, 21.747], [7.241, 8.629, 20.049], [8.384, 1.757, 23.706], [8.429, 7.004, 21.747], [0.847, 1.781, 18.497], [0.791, 5.161, 16.485], [7.015, 1.756, 22.231], [5.036, 0.067, 18.052], [10.15, 6.933, 18.097], [4.941, 6.983, 18.133], [3.177, 0.006, 21.742], [5.9, 0.006, 21.939], [9.68, 0.004, 23.33], [0.649, 0.006, 21.935], [1.763, 5.257, 22.225], [3.46, 7.045, 19.603], [5.574, 1.754, 23.756], [7.016, 8.755, 22.228], [8.785, 0.025, 19.688], [5.902, 7.004, 21.938], [9.678, 3.505, 23.333], [8.383, 8.758, 23.704], [8.675, 6.98, 19.658], [3.175, 3.506, 21.744], [10.825, 5.256, 23.754], [3.675, 8.932, 15.492], [7.664, -0.06, 15.95], [6.577, 6.414, 14.61], [5.629, 8.495, 14.357], [7.343, 1.769, 16.55], [8.414, 6.926, 15.929], [8.403, 8.757, 14.39], [2.127, 1.797, 20.094], [7.515, -0.11, 18.15], [6.376, 0.08, 14.662], [4.938, 3.543, 18.077], [10.739, 7.44, 14.63], [6.671, 8.636, 16.434], [2.625, 9.678, 11.919], [1.764, 4.359, 11.824], [9.552, 2.869, 15.638], [10.204, 9.24, 14.919], [3.295, 5.005, 15.471], [2.231, 6.969, 15.689], [0.751, 5.241, 18.386], [2.336, 3.429, 15.794], [10.329, 0.067, 18.373], [8.304, 4.59, 14.799], [9.823, 5.236, 19.845]]}, "run_times": ["melt and quench of 2 cells with the learned potential PET-MAD, 64 runs (168 atoms): 2,501 to 6,194 s each on 4 vCPUs (AMD EPYC, Intel Xeon).", "r²SCAN relaxation in VASP, 128 runs (168 atoms): 1,434 to 18,487 s each on 16 vCPUs (AMD EPYC, Intel Xeon).", "HSE06 single point in VASP, 4 runs (168 atoms): 1,682 to 2,807 s each on 16 vCPUs (AMD EPYC, Intel Xeon)."]}